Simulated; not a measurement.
{"material": "amorphous SiO₂/largely crystalline HfO₂ with an oxide layer of 50% Ba and 50% Nb", "family": "dipole layers between amorphous silica and largely crystalline hafnia", "design": {"dopant": "Ba", "codopant": "Nb", "share": 50}, "added_cations_1e14_per_cm2": {"Ba": 3.63, "Nb": 3.63}, "method": "Learned potentials made this structure. NEP89 quenched the two films, and PET-MAD relaxed them, and then, with every mass set to 25 u, melted the middle of the stack at 5000 K, held it at 3200 K for 4.5 ps, cooled it to 1400 K in 9 ps and then to 100 K, and relaxed it. r²SCAN at 500 eV (PAW, Γ point, dipole correction) then relaxed it for up to 12 steps, towards 0.12 eV/Å. Atoms tagged 0 stayed where the potentials put them, and those tagged 2 moved as one body. The undoped stacks' and crystalline oxides' values were calculated beforehand in the DFT code, with the same PAW files. A threshold shift is the vacuum step of a blank, which is the same stack with a layer of HfO₂, less this stack's.", "check_against_measurements": "This method missed its check: for six elements, differences between mean shifts were 0.32 V off, where 0.25 was allowed and predicting no change gives 0.44. That supports a large change's direction, and not its size. The other quantities are unchecked. No measured shift was compared for Ba. No measured shift was compared for Nb.", "limits": "There is no silicon channel, gate metal or fixed charge, and the layer was put at the interface by hand. The potentials have no explicit long-range electrostatics. PET-MAD's energies favour large dipoles more than r²SCAN's do, so it probably exaggerates differences between layers. The slab's free faces can set its gap. The melt's height is fixed by an assumed volume for each oxide, which the added thickness mostly repeats.", "note": "This is one small glass. Its step scatters from glass to glass by 0.6 to 1.2 V, depending on the layer, so only the mean of many is a prediction. A state's shares are as the DFT code divides it among the atoms, and another division would give other shares.", "zero_of_the_shifts": "The blank only adds HfO₂ to HfO₂, which should shift nothing, yet its vacuum step lies 0.26 ± 0.05 V from that of the stack with no layer, for an unknown cause. So the zero of these shifts is unsure by about that much, and those from the blank were mostly more negative than the measured ones.", "threshold_shift_of_all_cells_V": {"mean": -0.804, "standard_error": 0.074, "cells": 128, "mean_from_the_stack_with_no_layer": -0.539}, "r2SCAN": {"vacuum_step_hafnia_less_silica_eV": -0.862, "slab_gap_eV": 3.583, "highest_filled_state_shares": {"O": 0.94, "Si": 0.04, "Hf": 0.0, "Nb": 0.0, "Ba": 0.01}, "lowest_empty_state_shares": {"O": 0.31, "Si": 0.01, "Hf": 0.04, "Nb": 0.63, "Ba": 0.01}, "threshold_shift_V": -1.066, "largest_force_left_eV_per_angstrom": 0.106, "dopants": {"Ba": {"effective_coordination_number": 6.16, "oxygen_bond_angstrom": 2.764, "share_of_its_oxygens_on_Si": 0.52, "share_of_its_oxygens_on_Hf": 0.33}, "Nb": {"effective_coordination_number": 4.67, "oxygen_bond_angstrom": 1.933, "share_of_its_oxygens_on_Si": 0.16, "share_of_its_oxygens_on_Hf": 0.58}}, "Si_O_Si_bridges": 44, "oxygens_on_one_Si": 8, "O_O_bonds": 0}, "structure_from_the_learned_potentials": {"cell_angstrom": [10.5, 10.5, 30.0], "elements": "O O O O Si O O Si Si Si O O Si O O O O Si Si O O O O O Si Si O Si O O O O O Si Si Si O Si Si Si Si O O O O O O Si O O O O O O O O O O Si Si Si O O Si O O Si O O O Si O O O O O Hf O O Hf O O O O Hf O O O O O O O Hf O Hf O Hf O O Hf O O Hf Hf Hf Hf O Hf Hf O O Hf O O Hf O O O O O O Hf Hf O Hf O O O O O Hf Hf Hf O O Hf O Hf O O Hf O O O O O O O O O Nb O O Ba O Ba Ba Nb Ba O Nb O O O O Nb", "tags": "1011010000011000100100010110010101111111100011011001010111101110100100012111122221221221111122111222111211122112121221212111211212122222122112221111111111111111111111", "positions_angstrom": [[1.211, 6.083, 10.87], [8.428, 9.501, 7.525], [1.321, 2.551, 9.641], [6.438, 3.214, 12.33], [6.46, 1.243, 6.048], [7.277, 6.136, 11.054], [7.334, 5.438, 5.765], [0.918, 10.482, 6.562], [5.293, 10.36, 8.293], [8.407, 6.592, 6.224], [3.147, 2.494, 6.131], [1.247, 3.742, 12.065], [6.016, 9.139, 10.86], [2.041, 4.934, 6.101], [6.105, 4.55, 8.015], [6.341, 0.931, 7.641], [5.265, 10.261, 9.912], [0.314, 2.493, 8.375], [7.405, 8.448, 8.22], [1.682, 9.834, 10.29], [0.814, 1.424, 7.285], [8.409, 8.034, 5.393], [5.873, 8.886, 7.832], [4.804, 5.341, 10.114], [0.693, 5.272, 6.969], [6.073, 9.855, 14.003], [4.952, 3.68, 14.4], [3.574, 0.929, 6.176], [9.287, 2.164, 8.768], [5.371, 2.81, 9.894], [3.861, 0.274, 7.652], [0.963, 5.88, 13.538], [2.281, 0.068, 5.664], [0.448, 9.45, 9.331], [0.628, 5.249, 12.15], [6.053, 4.373, 13.447], [5.252, 5.613, 12.646], [0.344, 6.473, 9.55], [9.073, 1.301, 10.143], [8.499, 5.149, 10.712], [2.313, 10.232, 11.738], [7.872, 6.982, 7.716], [10.147, 10.115, 5.614], [5.003, 0.852, 5.378], [6.399, 9.585, 12.384], [10.4, 7.99, 9.675], [0.218, 3.897, 7.634], [6.722, 2.736, 10.818], [3.698, 9.592, 12.016], [9.927, 5.966, 6.198], [1.153, 6.205, 8.197], [5.189, 7.714, 11.042], [7.592, 0.254, 5.388], [1.384, 9.829, 13.068], [3.555, 4.084, 8.142], [7.525, 1.322, 10.645], [9.489, 5.022, 12.002], [7.817, 3.784, 10.25], [1.057, 2.388, 11.234], [6.264, 4.364, 6.383], [5.67, 6.194, 11.172], [9.7, 10.376, 9.767], [9.478, 5.61, 9.527], [4.898, 4.13, 9.055], [10.0, 1.908, 11.362], [6.743, 2.852, 5.933], [3.355, 4.049, 6.516], [8.457, 4.67, 16.812], [0.94, 9.397, 7.766], [4.732, 4.597, 5.828], [8.635, 9.6, 5.915], [7.306, 8.672, 9.868], [4.504, 9.495, 22.806], [3.154, 9.492, 18.744], [8.675, 6.022, 19.05], [0.63, 4.093, 19.944], [1.895, 5.991, 20.441], [7.273, 0.749, 24.566], [1.975, 9.493, 22.6], [0.733, 2.495, 24.188], [7.272, 7.751, 24.578], [0.707, 8.715, 18.398], [7.272, 4.244, 24.572], [4.829, 4.249, 24.615], [4.479, 7.887, 19.275], [4.829, 7.743, 24.617], [4.508, 2.497, 22.801], [3.145, 7.794, 20.89], [8.031, 0.755, 20.918], [5.775, 2.233, 19.197], [5.823, 4.217, 20.783], [8.428, 7.731, 21.041], [5.978, 2.496, 24.195], [9.751, 9.495, 22.809], [4.261, 0.829, 19.003], [5.029, 8.028, 17.371], [7.297, 2.627, 20.534], [4.831, 0.748, 24.617], [7.224, 6.004, 22.617], [5.976, 9.495, 24.198], [6.826, 2.128, 16.117], [3.487, 6.005, 19.083], [6.948, 3.58, 17.469], [0.727, 5.996, 24.191], [1.691, 2.437, 20.482], [1.742, 9.507, 20.34], [0.714, 0.717, 20.218], [3.39, 7.746, 23.086], [5.972, 5.996, 24.198], [8.328, 3.022, 18.817], [8.407, 4.251, 21.068], [8.637, 7.747, 23.1], [3.06, 4.268, 20.946], [7.222, 9.497, 22.613], [7.164, 5.791, 20.415], [4.507, 5.998, 22.798], [10.085, 4.249, 24.619], [2.49, 7.596, 16.047], [2.026, 7.749, 24.564], [3.018, 1.866, 14.89], [9.753, 5.999, 22.805], [4.456, 4.155, 19.247], [7.255, 9.408, 20.469], [6.048, 7.512, 20.38], [3.393, 4.247, 23.083], [0.428, 5.443, 16.571], [3.22, 0.684, 20.874], [1.979, 2.498, 22.6], [8.389, 9.156, 18.851], [2.026, 4.243, 24.557], [9.697, 7.704, 19.439], [3.394, 0.746, 23.083], [8.64, 4.248, 23.098], [10.086, 0.747, 24.618], [9.755, 2.499, 22.805], [0.731, 9.493, 24.19], [3.069, 2.539, 19.008], [8.643, 0.747, 23.095], [2.026, 0.744, 24.554], [6.147, 5.21, 18.548], [3.78, 9.208, 16.378], [1.976, 6.002, 22.604], [10.084, 7.744, 24.622], [7.228, 2.502, 22.611], [0.072, 2.944, 17.401], [9.818, 7.952, 16.24], [7.336, 9.479, 14.916], [4.411, 0.6, 16.955], [4.792, 8.933, 14.656], [1.875, 10.091, 15.922], [4.904, 2.171, 15.554], [0.686, 6.252, 18.753], [4.818, 3.454, 17.121], [9.057, 0.143, 16.651], [5.535, 9.889, 19.635], [3.074, 7.399, 13.219], [9.73, 3.985, 14.675], [1.617, 0.685, 14.491], [7.203, 7.075, 15.995], [7.254, 4.98, 14.279], [0.853, 7.28, 16.918], [5.499, 0.865, 14.259], [0.65, 7.786, 20.838], [2.135, 1.382, 11.893], [0.006, 1.44, 14.75], [10.04, 4.445, 18.133]]}, "structure_after_r2SCAN": {"cell_angstrom": [10.5, 10.5, 30.0], "elements": "O O O O Si O O Si Si Si O O Si O O O O Si Si O O O O O Si Si O Si O O O O O Si Si Si O Si Si Si Si O O O O O O Si O O O O O O O O O O Si Si Si O O Si O O Si O O O Si O O O O O Hf O O Hf O O O O Hf O O O O O O O Hf O Hf O Hf O O Hf O O Hf Hf Hf Hf O Hf Hf O O Hf O O Hf O O O O O O Hf Hf O Hf O O O O O Hf Hf Hf O O Hf O Hf O O Hf O O O O O O O O O Nb O O Ba O Ba Ba Nb Ba O Nb O O O O Nb", "tags": "1011010000011000100100010110010101111111100011011001010111101110100100012111122221221221111122111222111211122112121221212111211212122222122112221111111111111111111111", "positions_angstrom": [[1.202, 5.988, 10.864], [8.428, 9.501, 7.525], [1.305, 2.547, 9.659], [6.392, 3.128, 12.264], [6.46, 1.243, 6.048], [7.256, 6.112, 11.047], [7.334, 5.438, 5.765], [0.918, 10.482, 6.562], [5.293, 10.36, 8.293], [8.407, 6.592, 6.224], [3.147, 2.494, 6.131], [1.205, 3.69, 12.115], [5.995, 9.088, 10.844], [2.041, 4.934, 6.101], [6.105, 4.55, 8.015], [6.341, 0.931, 7.641], [5.282, 10.249, 9.906], [0.314, 2.493, 8.375], [7.405, 8.448, 8.22], [1.763, 9.879, 10.205], [0.814, 1.424, 7.285], [8.409, 8.034, 5.393], [5.873, 8.886, 7.832], [4.781, 5.305, 10.132], [0.693, 5.272, 6.969], [6.041, 9.64, 13.962], [4.898, 3.506, 14.326], [3.574, 0.929, 6.176], [9.287, 2.164, 8.768], [5.354, 2.773, 9.835], [3.861, 0.274, 7.652], [0.896, 5.86, 13.536], [2.281, 0.068, 5.664], [0.488, 9.446, 9.333], [0.582, 5.201, 12.162], [5.986, 4.249, 13.401], [5.227, 5.545, 12.641], [0.348, 6.452, 9.56], [9.075, 1.273, 10.126], [8.472, 5.131, 10.679], [2.374, 10.209, 11.672], [7.872, 6.982, 7.716], [10.147, 10.115, 5.614], [5.003, 0.852, 5.378], [6.454, 9.44, 12.361], [10.488, 7.986, 9.743], [0.218, 3.897, 7.634], [6.706, 2.69, 10.753], [3.779, 9.616, 11.954], [9.927, 5.966, 6.198], [1.153, 6.205, 8.197], [5.158, 7.665, 10.996], [7.592, 0.254, 5.388], [1.428, 9.679, 12.932], [3.555, 4.084, 8.142], [7.524, 1.287, 10.599], [9.457, 4.968, 11.963], [7.787, 3.768, 10.208], [1.04, 2.352, 11.25], [6.264, 4.364, 6.383], [5.654, 6.157, 11.183], [9.728, 10.359, 9.755], [9.453, 5.637, 9.511], [4.898, 4.13, 9.055], [9.982, 1.872, 11.365], [6.743, 2.852, 5.933], [3.355, 4.049, 6.516], [8.475, 4.265, 16.671], [0.94, 9.397, 7.766], [4.732, 4.597, 5.828], [8.635, 9.6, 5.915], [7.304, 8.644, 9.86], [4.431, 9.027, 22.631], [3.141, 9.074, 18.531], [8.676, 5.561, 18.897], [0.611, 3.68, 19.794], [1.857, 5.543, 20.269], [7.2, 0.281, 24.39], [1.902, 9.025, 22.424], [0.66, 2.027, 24.013], [7.199, 7.283, 24.402], [0.707, 8.282, 18.251], [7.199, 3.776, 24.397], [4.756, 3.781, 24.439], [4.451, 7.456, 19.116], [4.756, 7.275, 24.442], [4.435, 2.029, 22.626], [3.096, 7.368, 20.703], [8.001, 0.285, 20.746], [5.762, 1.778, 19.038], [5.802, 3.762, 20.616], [8.392, 7.27, 20.857], [5.905, 2.028, 24.019], [9.678, 9.027, 22.634], [4.242, 0.412, 18.845], [4.993, 7.628, 17.212], [7.285, 2.16, 20.358], [4.758, 0.28, 24.442], [7.151, 5.536, 22.441], [5.903, 9.027, 24.022], [6.79, 1.873, 15.909], [3.458, 5.57, 18.928], [6.953, 3.215, 17.338], [0.654, 5.528, 24.015], [1.651, 1.988, 20.304], [1.702, 9.06, 20.141], [0.672, 0.273, 20.028], [3.317, 7.278, 22.91], [5.899, 5.528, 24.022], [8.317, 2.565, 18.633], [8.374, 3.786, 20.891], [8.564, 7.279, 22.924], [3.018, 3.817, 20.779], [7.149, 9.029, 22.437], [7.147, 5.344, 20.252], [4.434, 5.53, 22.622], [10.012, 3.781, 24.444], [2.453, 7.291, 15.878], [1.953, 7.281, 24.388], [2.945, 1.703, 14.851], [9.68, 5.531, 22.629], [4.428, 3.73, 19.099], [7.211, 8.943, 20.299], [6.017, 7.063, 20.209], [3.32, 3.779, 22.907], [0.418, 5.024, 16.38], [3.157, 0.228, 20.7], [1.906, 2.03, 22.424], [8.328, 8.684, 18.662], [1.953, 3.775, 24.382], [9.664, 7.257, 19.26], [3.322, 0.278, 22.908], [8.568, 3.78, 22.922], [10.013, 0.279, 24.442], [9.682, 2.031, 22.63], [0.658, 9.025, 24.014], [3.048, 2.1, 18.86], [8.57, 0.279, 22.919], [1.953, 0.276, 24.378], [6.138, 4.819, 18.414], [3.74, 8.874, 16.288], [1.904, 5.534, 22.429], [10.011, 7.276, 24.446], [7.155, 2.034, 22.436], [0.138, 2.509, 17.304], [9.788, 7.564, 16.124], [7.281, 9.279, 14.911], [4.41, 0.26, 16.804], [4.765, 8.685, 14.547], [1.868, 9.823, 15.785], [4.837, 1.931, 15.425], [0.677, 5.822, 18.558], [4.781, 3.096, 17.031], [9.069, -0.176, 16.579], [5.481, 9.44, 19.508], [3.005, 7.324, 13.069], [9.606, 3.672, 14.484], [1.594, 0.481, 14.414], [7.212, 6.81, 15.948], [7.218, 4.813, 14.214], [0.833, 6.863, 16.732], [5.404, 0.632, 14.134], [0.6, 7.334, 20.672], [2.111, 1.339, 11.911], [-0.045, 1.165, 14.663], [10.065, 4.023, 17.963]]}, "run_times": ["melt and quench of 2 cells with the learned potential PET-MAD, 64 runs (166 atoms): 2,887 to 5,037 s each on 4 vCPUs (AMD EPYC, Intel Xeon).", "r²SCAN relaxation, 128 runs (166 atoms): 111 to 1,310 s each on 16 vCPUs (AMD EPYC, Intel Xeon).", "HSE06 single point, 4 runs (166 atoms): 377 to 458 s each on 16 vCPUs (AMD EPYC)."]}